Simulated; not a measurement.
{"formula": "Au5Sn2Ge2", "space_group": "C2/m", "property": "Bader charges", "method": {"name": "r²SCAN, with Bader's analysis of the density", "program": "our DFT code", "known_error": "In our tests on over 100 crystals, our DFT code's and VASP's mean charges of an element differed by 0.01 e in the median, and by about 0.3 e at most, in perchlorates, where our DFT code's match a calculation with all the electrons."}, "notes": ["Sites are numbered by element in the order of the structure's list, and are given only where an element's atoms differ by 0.05 e or more.", "A Bader charge is not an oxidation state: in a salt it's usually smaller, and in an alloy it also counts how the atoms share the space.", "Our own script averages the atoms' charges, and gives any maximum of the density on a bond between two like atoms of a non-metal or metalloid to those atoms.", "Electrons between the atoms, as in an electride, count as an atom's unless the density has a maximum there.", "The values leave out spin–orbit coupling."], "structure": {"cell": {"a": 13.233, "b": 4.452, "c": 8.568, "beta": 128.79}, "sites": [["Au", "2a", 0, 0, 0], ["Au", "4i", 0.1204, 0, 0.702], ["Au", "4i", 0.3593, 0, 0.7403], ["Sn", "4i", 0.3697, 0, 0.0887], ["Ge", "4i", 0.1215, 0, 0.3988]], "relaxed_in": "r²SCAN", "starting_structure": "a calculated one from the Alexandria database"}, "values": {"mean_charges_e": {"Au": -0.51, "Sn": 0.74, "Ge": 0.53}, "charges_of_unlike_sites_e": {"Au1": -0.34, "Au2": -0.57, "Au3": -0.53}, "mean_basin_volumes_Å3": {"Au": 24.1, "Sn": 21.3, "Ge": 16.9}}, "ground_state": {"method": "r²SCAN", "program": "our DFT code", "energy_above_hull_meV_per_atom": 86, "magnetic_order": "none"}, "run_times": {"this_property": ["Our DFT code, r²SCAN single point with Bader charges (9 atoms, 480 k-points): 18 s on 16 vCPUs (AMD EPYC)."]}}